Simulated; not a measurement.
{"formula": "AgMnTe3", "space_group": "R-3", "property": "orbital make-up of the electronic states", "method": {"name": "r²SCAN+rVV10, with Löwdin's projections of the states", "program": "our DFT code", "known_error": "In our tests on 61 crystals, our DFT code and VASP agreed within 0.05 eV on a centre and 1 point on a share nine times in ten, but another choice of orbitals often changes a share by 10 to 60% of itself, and typically moves a centre by 0.1 eV, or by 0.3 for an early metal's d and 0.7 for a metal's p."}, "notes": ["Our DFT code projects the states on free atoms' orbitals, made orthogonal by Löwdin's method, and our own script averages over energy, so counts and shares are approximate.", "A shell's centre is the mean energy of the middle 80% of its filled states, over all its element's atoms, and its marks are the means around their 10% and 90% points. Its count includes its share of the bonds, so a formally empty shell has one too.", "Energies are from the Fermi level, and states are counted down to −12 eV, or −17 for Te 5s and Te 5p. A shell may have gaps between its marks, so its centre is a mean and needn't be a level. Weight in a distant band can pull a mark far out, and the centre too.", "Densities of states are of both spins, and are converged to about 5%, except beside narrow peaks and in dips. Those at the Fermi level are averaged over about 0.1 eV, so beside a steep edge they take in its tail.", "The rest of the states lies in shells that aren't named, such as most elements' outer s, or in no orbital, as between the atoms. Most metals' empty p shells aren't projected on, so their neighbours' counts and shares take in part of that weight.", "These states are calculated without spin–orbit coupling, which would split Te 5p.", "The remaining notes are on the crystal's structure and ground state.", "r²SCAN+rVV10 can give a metal moments that are too large, or that the real one lacks, and can choose the wrong order."], "values": {"filled_shells": {"Ag 4d": {"electrons_per_atom": 9.8, "centre_eV": -4.43, "lower_mark_eV": -5.2, "upper_mark_eV": -2.9}, "Mn 3d": {"electrons_per_atom": 5.6, "centre_eV": -3.18, "lower_mark_eV": -4.5, "upper_mark_eV": -1.4}, "Te 5s": {"electrons_per_atom": 1.9, "centre_eV": -11.24, "lower_mark_eV": -12.2, "upper_mark_eV": -7.8}, "Te 5p": {"electrons_per_atom": 4.4, "centre_eV": -2.78, "lower_mark_eV": -5.2, "upper_mark_eV": -0.6}}, "states_at_the_fermi_level_per_eV_per_atom": 0.52, "mean_states_per_eV_per_atom_in_ranges_from_the_fermi_level": {"−1.5 to 0 eV": 0.65, "−0.3 to 0 eV": 0.58, "0 to 0.3 eV": 0.46, "0 to 1.5 eV": 0.49}, "shares_at_the_fermi_level_percent": {"Te 5p": 78, "Mn 3d": 10, "Ag 4d": 6, "Te 5s": 1, "the rest": 4}, "states_at_the_fermi_level_per_eV_per_atom_of_its_element": {"Ag 4d": 0.16, "Mn 3d": 0.27, "Te 5s": 0.013, "Te 5p": 0.68}}, "structure": {"cell": {"a": 7.116, "c": 17.97}, "sites": [["Ag", "6c", 0, 0, 0.135], ["Mn", "6c", 0, 0, 0.336], ["Te", "18f", 0.0041, 0.3699, 0.9185]], "relaxed_in": "r²SCAN+rVV10", "starting_structure": "a calculated one from the Alexandria database"}, "ground_state": {"method": "r²SCAN+rVV10", "program": "our DFT code", "energy_above_hull_meV_per_atom": 91, "magnetic_order": "ferromagnetic"}, "notes_on_the_results": {"notes": ["Within 1.5 eV of the Fermi level the density of states, per eV and atom and averaged over about 0.1 eV, is highest (1.21) at +1.45 eV. Within 1.5 eV of the Fermi level it is lowest (0.22) at +0.55 eV."]}, "run_times": {"this_property": ["Our DFT code, r²SCAN+rVV10 single point with density of states (10 atoms, 6×6×6 k-mesh, 11×11×11 k-mesh for the density of states, spin-polarised): 2.4 min on 16 vCPUs (Intel Xeon)."]}}